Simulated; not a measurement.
{"formula": "Fe3(PO4)2·8H2O", "space_group": "C2/m", "property": "surface energy and band edges", "of": {"face": "(2 0 -1)", "termination": "2 H, with 2 O at 0.61 Å, 2 H at 0.73 Å, 2 O at 0.83 Å and P at 1.43 Å beneath it as cut"}, "method": {"name": "r²SCAN+U+rVV10 (U = 2.5 eV on Fe) on a slab, with HSE06 for the band edges that are marked so", "program": "dft", "known_error": "Magnets with a gap are untested, and on ten faces of other crystals ionisation energies were on average 0.8 eV too low in r²SCAN and 0.4 eV off in HSE06, and up to 1.7 and 1.1 too low. No slab in those tests had a U."}, "notes": ["The slab was started in the crystal's magnetic order, and no other was tried at the face.", "The band edges are the crystal's own, and leave out the face's states in the gap.", "Layers, chains or molecules can stay where the learned potential left them, with forces under the limit, so the outer atoms' moves are unsure.", "The moments are sizes, for each element's outermost atoms, however deep those lie. Each is within a sphere whose radius is about 0.4 of its atom's shortest bond, so a change in that bond at the face changes the value by that alone.", "The cut isn't flat, but goes round some atoms.", "The slab is bare and stoichiometric. A learned potential (PET-OMat) chose its cut and starting positions, from which r²SCAN+U+rVV10 relaxed it, with its middle held. A reconstruction may have been missed.", "The remaining notes are on the crystal's structure and ground state.", "In our tests on oxides, the gap in r²SCAN with a U missed measured ones by 0.5 eV on average, and was about as often too wide as too narrow.", "r²SCAN+U+rVV10 can choose the wrong magnetic order, or give one to a crystal that really has none."], "caution": "Some of these results are doubtful; see the notes after them.", "structure": {"cell": {"a": 10.027, "b": 13.078, "c": 4.693, "beta": 104.25}, "sites": [["Fe", "2a", 0, 0, 0], ["Fe", "4g", 0, 0.3862, 0], ["H", "8j", 0.0399, 0.2137, 0.2894], ["H", "8j", 0.1295, 0.0845, 0.6343], ["H", "8j", 0.1317, 0.2971, 0.49], ["H", "8j", 0.1905, 0.1318, 0.9463], ["P", "4i", 0.3135, 0, 0.3753], ["O", "4i", 0.1563, 0, 0.3676], ["O", "4i", 0.3919, 0, 0.6985], ["O", "8j", 0.103, 0.1196, 0.7984], ["O", "8j", 0.1045, 0.2695, 0.29], ["O", "8j", 0.157, 0.4014, 0.7803]], "relaxed_in": "r²SCAN+U+rVV10 (U = 2.5 eV on Fe)", "starting_structure": "a measured one from the Crystallography Open Database", "slab": {"atoms": 185, "thickness_A": 19.1, "surface_cell": {"a": 8.85, "b": 8.85, "gamma": 95.3}}}, "values": {"surface_energy_J_per_m2": 0.54, "ionisation_energy_eV": 4.56, "electron_affinity_eV": 1.3, "ionisation_energy_hse06_eV": 4.78, "electron_affinity_hse06_eV": 0.88, "gap_at_face_eV": 3.13, "empty_surface_states_below_conduction_bottom_eV": 0.13, "tensile_surface_stress_averaged_over_directions_N_per_m": 0.7, "outer_atoms_move_out_from_slab_middle_A": {"H": 0.18}, "moment_within_spheres_of_topmost_atoms_μB": {"Fe": 3.4}, "their_moment_within_spheres_in_the_crystal_μB": {"Fe": 3.47}}, "ground_state": {"method": "r²SCAN+U+rVV10", "program": "dft", "energy_above_hull_meV_per_atom": 0, "magnetic_order": "ferrimagnetic", "kind_of_order_is_decided_in_this_method": false}, "notes_on_the_results": {"notes": ["The lowest of the face's empty states lies only 1.42 eV under the vacuum level, and so may reach well outside the face.", "In HSE06 the crystal and the slab may have their open shells in different states, so its band edges are less sure.", "The cut breaks 5.1 Fe–O (2.09 Å) bonds per nm², besides 5.1 H···O (1.74 Å) hydrogen bonds, for the two new faces together.", "In the slab's middle, the orbitals that have a U started from the crystal's own filling. Near its faces they went on from a thinner slab's, which had started from that too. The free atoms were slightly shaken. Some or all of the outer Fe ions ended in another filling than the crystal's. The outer ions' other fillings weren't searched, and one may lie lower.", "The remaining notes are on the crystal's structure and ground state.", "The magnetic order is undecided, since the lowest states are too close to rank with confidence.", "In rougher runs, whose k-points may differ, another magnetic order lies only 1.8 meV per Fe above the one that is given, and has a gap in r²SCAN+U+rVV10 that is about 0.4 eV narrower."]}, "run_times": {"this_property": ["The learned potential PET-OMat, first guess at the structure, which DFT may not use (37 atoms): 21 s on 4 vCPUs (AMD EPYC).", "The learned potential PET-OMat, screening and relaxations of candidate slabs, 6 runs: from 6 s (at most 96 atoms) to 16 min (at most 200 atoms, 13 faces) on 16 vCPUs, summing to 29 min.", "r²SCAN+U+rVV10 relaxation in a fixed cell, 9 runs (spin-polarised): from 35 s (37 atoms, 63 k-points, 6 steps) to 8.3 min (148 atoms, 4 k-points, cell with vacuum, 10 steps) on 16 vCPUs, summing to 29 min.", "r²SCAN+U+rVV10 single point, 12 runs (spin-polarised): from 17 s (74 atoms, 6 k-points, cell with vacuum) to 4.0 min (222 atoms, 6 k-points, cell with vacuum) on 16 vCPUs, summing to 17 min.", "r²SCAN+U+rVV10 single point with band energies, 5 runs (spin-polarised): from 18 s (37 atoms, 36 k-points, bands at 1 k-point) to 9.5 min (185 atoms, 9 k-points, bands at 20 k-points, cell with vacuum) on 16 vCPUs, summing to 20 min.", "HSE06 single point with band energies (37 atoms, 24 k-points, bands at 2 k-points, spin-polarised): 2.5 min on 16 vCPUs (Intel Xeon).", "HSE06 single point (74 atoms, 6 k-points, spin-polarised, cell with vacuum): 90 min on 16 vCPUs (Intel Xeon).", "HSE06 single point (111 atoms, 4 k-points, spin-polarised, cell with vacuum): 3.5 h on 32 vCPUs (Intel Xeon).", "HSE06 single point, with its SCF unconverged (148 atoms, 4 k-points, spin-polarised, cell with vacuum): 38 min on 32 vCPUs (Intel Xeon).", "HSE06 single point, unfinished (148 atoms, 4 k-points, spin-polarised, cell with vacuum): 5.6 h on 32 vCPUs (Intel Xeon).", "Together these used 363 vCPU-hours.", "These runs were for 3 cuts of its faces together."]}}